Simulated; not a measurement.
{"formula": "Cu2CdSiS4", "space_group": "Pmn2_1", "property": "relaxed structure and ground state", "method": {"name": "rev-vdW-DF2", "program": "VASP 6.6.1", "in_general": "The crystal is relaxed with density functional theory in VASP, a plane-wave PAW code, using rev-vdW-DF2, a nonlocal van der Waals functional, with spin. DFT starts from a learned potential's guess (PET-MAD or PET-OMat) where that lies near the starting structure, and from the starting structure too where the guess goes far. A few collinear magnetic orders are tried wherever a moment survives, and the relaxation keeps the starting symmetry unless such an order lowers it. All this is at 0 K, for perfectly ordered crystals, without zero-point energy, spin–orbit coupling or a Hubbard U. VASP gives the energies, forces and stresses, and our own optimiser moves the atoms and the cell, with the stress corrected for the finite cutoff."}, "values": {"volume_Å3_per_atom": 19.26, "density_g_per_cm3": 4.27, "formation_energy_eV_per_atom": -0.556, "band_gap_eV": 0.98, "least_direct_gap_eV": 0.98, "magnetic_order": "none"}, "structure": {"cell": {"a": 7.626, "b": 6.454, "c": 6.262}, "sites": [["Cu", "4b", 0.2482, 0.1765, 0], ["Cd", "2a", 0, 0.348, 0.4961], ["Si", "2a", 0, 0.6804, 0.9922], ["S", "2a", 0, 0.3575, 0.9018], ["S", "2a", 0, 0.709, 0.336], ["S", "4b", 0.2249, 0.8413, 0.8647]], "relaxed_in": "rev-vdW-DF2", "starting_structure": "a calculated one from the Materials Project", "before_relaxation": {"space_group": "Pmn2_1", "cell": {"a": 7.661, "b": 6.495, "c": 6.284}, "sites": [["Cu", "4b", 0.2482, 0.1756, 0], ["Cd", "2a", 0, 0.349, 0.497], ["Si", "2a", 0, 0.6812, 0.993], ["S", "2a", 0, 0.3594, 0.9047], ["S", "2a", 0, 0.7099, 0.3356], ["S", "4b", 0.2239, 0.8411, 0.8655]]}}, "notes_on_the_results": {"notes": ["Relaxed Cu₂CdSiS₄: space group Pmn2_1, 16 atoms in the primitive cell, 19.26 Å³ per atom, 4.27 g/cm³", "Neighbours: Cu has 4 S (2 at 2.30, 1 at 2.31 and 1 at 2.33 Å) [CuS₄ tetrahedron, angles 102 to 114°]. Cd has 4 S (2 at 2.54 and 2 at 2.56 Å) [CdS₄ tetrahedron]. Si has 4 S at 2.16 Å [SiS₄ tetrahedron, angles 105 to 112°]. S1 has 1 Si at 2.16 Å, 2 Cu at 2.31 Å and 1 Cd at 2.54 Å. S2 has 1 Si at 2.16 Å, 2 Cu at 2.30 Å and 1 Cd at 2.54 Å. S3 has 1 Si at 2.16 Å, 2 Cu at 2.30 and 2.33 Å and 1 Cd at 2.56 Å. The shortest Cu–Cd distance is 3.62 Å, Cu–Si 3.72 Å, Cd–Si 3.78 Å and Cu–Cu 3.79 Å.", "Formation energy: −0.556 eV per atom, from fcc Cu (space group Fm-3m), hcp Cd (space group P6_3/mmc), Si (space group Fd-3m) and orthorhombic S₈ (space group Fddd).", "Magnetism: no moments survive from a start with parallel spins.", "Band gap (rev-vdW-DF2): 0.98 eV, direct, at Γ."]}, "run_times": {"this_calculation": ["VASP, rev-vdW-DF2 single point, 3 runs (16 atoms): from 58 s (72 k-points) to 2.5 min (3×3×3 k-mesh, spin-polarised, light settings) on 32 vCPUs (Intel Xeon), summing to 4.7 min.", "The learned potential PET-OMat, finite-difference Hessian to precondition DFT's relaxation (16 atoms): 12 s on 4 vCPUs (AMD EPYC).", "VASP, rev-vdW-DF2 relaxation (16 atoms, 36 k-points, 3 steps): 97 s on 32 vCPUs (Intel Xeon).", "VASP, rev-vdW-DF2 single point with band energies (16 atoms, 72 k-points, bands at 99 k-points): 2.3 min on 32 vCPUs (Intel Xeon).", "Together these used 4.6 vCPU-hours."]}}